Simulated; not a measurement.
{"material": "Pnnm Pd₂B(101) on P6/mmm SrAg₅(0001)", "family": "joints between two conductors", "design": {"substrate": "SrAg5", "film": "Pd2B", "fit": 1}, "method": "One abrupt interface between two stoichiometric slabs in vacuum, at 0 K, with the film strained to the substrate. Indices are on the axes of each space group's standard setting. Each crystal was relaxed beforehand in r²SCAN+rVV10 in VASP. The learned potential PET-MAD ranked its faces and endings, and with D3 chose the arrangement, and but for magnetic metals and some other magnets set the film's thinning and inner displacements and each slab's far face, which DFT holds as they are. r²SCAN+rVV10 in our DFT code (PAW, 480 eV, dipole correction) relaxed up to 6 Å on each side of the interface, and the same atoms of each slab alone, for up to three pairs of endings. The values are those of the pair with the highest work of separation less the cost of its two cuts, which is the potential's less what the bare slabs gain in DFT.", "check_against_measurements": {"summary": "The works were compared with published values for 30 pairs. The 6 pairs of solid elements, whose values rest on estimated surface energies, were 0.27 J/m² off (root mean square), but the 24 of a metal on a carbide, nitride or boride, mostly measured as liquid drops and then raised by 28% (the median by which the solid metals' calculated surface energies exceed their liquids' measured surface tensions), were 1.3 J/m² too high on average, and their differences hardly beat predicting none (1.15 against 1.26 J/m²). The work functions of 41 faces, nearly all of elements, were 0.31 eV off, and 0.11 eV too low on average. Works between other compounds, and the distance, are unchecked. About a fifth of the library was added after this comparison: most of its magnets, ordered alloys and semimetals, every crystal of over 24 atoms, and those with Pr, Nd or a noble gas.", "properties": {"work of separation": {"bar": "missed, with an error in a change of 1.18 J/m², against a bar of 0.45 and 1.44 for predicting no change", "least_change_taken_as_resolved": "1.45 J/m²"}, "contact potential": {"bar": "missed, with an error in a change of 0.41 eV, against a bar of 0.30 and 0.82 for predicting no change", "least_change_taken_as_resolved": "0.45 eV"}}}, "warnings": ["Nothing tests how far the two crystals would react in time, or whether this interface could be grown. Other faces, endings or oxygen contents can give very different values."], "substrate": {"formula": "SrAg5", "space_group": "P6/mmm", "lattice_lengths_A": [5.697, 5.697, 4.548], "face": "(0001)", "cells_in_the_ending": 1, "outer_planes_before_relaxing": "SrAg₂, Ag₃ at 2.3 Å", "on_the_relaxed_bare_face": "each element's outermost atom lies at a depth of 0.0 Å for Ag and 0.3 Å for Sr", "bare_work_function_eV": 3.71}, "film": {"formula": "Pd2B", "space_group": "Pnnm", "lattice_lengths_A": [4.702, 5.133, 3.137], "face": "(101)", "cells_in_the_ending": 1, "outer_planes_before_relaxing": "Pd₂, B₂ at 0.7 Å, Pd₂ at 1.3 Å, Pd₂ at 2.6 Å", "on_the_relaxed_bare_face": "each element's outermost atom lies at a depth of 0.0 Å for Pd and 0.4 Å for B", "note": "The lattice lengths are the unstrained crystal's, and the bare levels the strained film's.", "bare_work_function_eV": 5.16}, "fit": "2 cells of Pd₂B(101) on 2 of SrAg₅(0001), with [10-1] along [11-20], in 56.2 Å² and 96 atoms; the film is strained by +0.8% and −3.9% in the plane and +2.2% along its normal", "values": {"work_of_separation_J_per_m2": 2.52, "shortest_distance_across_A": 2.53, "contact_potential_eV": 1.45}, "standard_errors": {}, "definitions": {"work_of_separation_J_per_m2": "The energy to part the interface into two relaxed slabs, with the film still strained.", "shortest_distance_across_A": "The shortest distance between an atom of the substrate and one of the film.", "contact_potential_eV": "The film's work function less the substrate's, on the bare faces that join."}, "search": ["the learned potential PET-MAD, with D3's dispersion, relaxed 32 placings of 2 pairs of endings, and has a work of separation of 2.53 J/m² for this one", "SrAg₅ ends, before relaxing and in one cell of its face, in SrAg₂, Ag₃ at 2.3 Å", "Pd₂B ends, before relaxing and in one cell of its face, in Pd₂, B₂ at 0.7 Å, Pd₂ at 1.3 Å, Pd₂ at 2.6 Å"], "other_endings": ["in the same DFT with SrAg₅ ending in Ag₃, SrAg₂ at 2.3 Å, which ranks 0.15 J/m² behind: contact potential +0.98 eV and work of separation 2.37 J/m², with a bare work function of 4.18 eV for SrAg₅ and B–Ag nearest across (its joined cell's furthest atom, of Ag, moved 0.47 Å)"], "bonding": "shortest distance across 2.53 Å (B–Ag, the film's atom first); contacts within 1.17 times their covalent radii and 0.7 Å of both atoms' shortest: B–Ag 3.6 per nm² at 2.53–2.55 Å, Pd–Ag 14.2 per nm² at 2.66–2.84 Å, B–Sr 3.6 per nm² at 3.00–3.01 Å, Pd–Sr 10.7 per nm² at 3.22–3.46 Å", "structure": {"cell_A": [[5.697, 0.0, 0.0], [0.0, 9.867, 0.0], [0.0, 0.0, 38.4]], "symbols": "Ag Ag Ag Sr Ag Ag Ag Ag Ag Sr Ag Ag Ag Ag Ag Sr Ag Ag Ag Ag Ag Sr Ag Ag Ag Ag Ag Sr Ag Ag Ag Ag Ag Sr Ag Ag Pd Pd B B Pd Pd Pd Pd B B Pd Pd Pd Pd B B Pd Pd Pd Pd B B Pd Pd Pd Pd B B Pd Pd Pd Pd B B Pd Pd Pd Pd B B Pd Pd Pd Pd B B Pd Pd Pd Pd B B Pd Pd Pd Pd B B Pd Pd", "substrate_atoms": 36, "positions_from_the_learned_potential_A": [[4.27, 2.47, 6.68], [5.69, 4.94, 6.68], [1.42, 2.47, 6.68], [0.0, 0.0, 8.81], [0.0, 3.29, 8.93], [2.85, 1.65, 8.93], [4.27, 2.47, 11.19], [5.7, 4.93, 11.19], [1.42, 2.47, 11.19], [0.01, 0.0, 13.4], [5.68, 3.3, 13.47], [2.84, 1.65, 13.46], [4.22, 2.49, 15.73], [0.01, 4.94, 15.73], [1.37, 2.45, 15.73], [0.01, 0.0, 17.96], [5.59, 3.33, 17.99], [2.73, 1.6, 18.0], [1.42, 7.4, 6.68], [2.84, 0.0, 6.68], [4.27, 7.4, 6.68], [2.85, 4.94, 8.81], [2.85, 8.23, 8.93], [0.0, 6.58, 8.93], [1.42, 7.4, 11.19], [2.85, 0.0, 11.19], [4.27, 7.4, 11.19], [2.85, 4.94, 13.4], [2.87, 8.22, 13.47], [0.01, 6.59, 13.47], [1.49, 7.38, 15.76], [2.85, 9.86, 15.73], [4.34, 7.42, 15.77], [2.88, 4.94, 17.95], [2.98, 8.29, 18.04], [0.14, 6.52, 18.04], [3.39, 5.49, 31.72], [0.54, 4.42, 31.72], [4.35, 3.7, 31.32], [1.5, 6.19, 31.32], [5.41, 6.94, 30.59], [2.56, 7.9, 30.59], [1.7, 5.48, 29.25], [4.55, 4.43, 29.26], [2.69, 3.73, 28.61], [5.53, 6.18, 28.61], [3.7, 6.92, 27.92], [0.85, 7.92, 27.92], [5.68, 5.45, 26.62], [2.84, 4.46, 26.63], [0.98, 3.72, 25.94], [3.83, 6.19, 25.94], [1.98, 6.93, 25.26], [4.81, 7.92, 25.26], [3.95, 5.47, 23.95], [1.12, 4.48, 23.97], [4.99, 3.74, 23.28], [2.1, 6.23, 23.28], [0.24, 6.9, 22.59], [3.09, 7.95, 22.59], [2.23, 5.4, 21.31], [5.13, 4.48, 21.28], [3.3, 3.73, 20.66], [0.46, 6.14, 20.46], [4.21, 6.89, 20.15], [1.37, 7.96, 20.15], [3.39, 0.55, 31.72], [0.54, 9.35, 31.72], [4.35, 8.64, 31.32], [1.5, 1.26, 31.32], [5.41, 2.01, 30.59], [2.56, 2.96, 30.59], [1.7, 0.55, 29.25], [4.55, 9.36, 29.26], [2.69, 8.66, 28.61], [5.53, 1.24, 28.61], [3.7, 1.99, 27.92], [0.85, 2.99, 27.92], [5.68, 0.52, 26.62], [2.84, 9.39, 26.63], [0.98, 8.66, 25.94], [3.83, 1.25, 25.94], [1.98, 1.99, 25.26], [4.81, 2.99, 25.26], [3.97, 0.51, 23.97], [1.11, 9.37, 23.96], [4.95, 8.62, 23.28], [2.14, 1.23, 23.28], [0.29, 1.98, 22.66], [3.13, 3.0, 22.66], [2.28, 0.51, 21.27], [5.07, 9.45, 21.31], [3.31, 8.7, 20.46], [0.45, 1.26, 20.66], [4.32, 2.01, 20.1], [1.47, 2.98, 20.1]], "relaxed_positions_A": [[4.27, 2.47, 6.68], [5.69, 4.94, 6.68], [1.42, 2.47, 6.68], [0.0, 0.0, 8.81], [0.0, 3.29, 8.93], [2.85, 1.65, 8.93], [4.27, 2.47, 11.19], [5.7, 4.93, 11.19], [1.42, 2.47, 11.19], [0.01, 0.0, 13.45], [5.68, 3.3, 13.47], [2.84, 1.63, 13.46], [4.22, 2.49, 15.74], [0.01, 4.94, 15.73], [1.37, 2.45, 15.73], [0.01, -0.02, 17.98], [5.6, 3.34, 18.0], [2.74, 1.6, 18.01], [1.42, 7.4, 6.68], [2.84, 0.0, 6.68], [4.27, 7.4, 6.68], [2.85, 4.94, 8.81], [2.85, 8.23, 8.93], [0.0, 6.58, 8.93], [1.42, 7.4, 11.19], [2.85, 0.0, 11.19], [4.27, 7.4, 11.19], [2.85, 4.93, 13.45], [2.87, 8.22, 13.48], [0.02, 6.58, 13.48], [1.49, 7.38, 15.77], [2.86, 9.87, 15.73], [4.34, 7.42, 15.77], [2.88, 4.96, 17.98], [2.96, 8.31, 18.04], [0.13, 6.49, 18.05], [3.38, 5.49, 31.77], [0.53, 4.42, 31.76], [4.34, 3.7, 31.36], [1.49, 6.19, 31.36], [5.4, 6.94, 30.63], [2.55, 7.9, 30.63], [1.69, 5.48, 29.29], [4.54, 4.42, 29.3], [2.68, 3.73, 28.65], [5.52, 6.18, 28.65], [3.69, 6.92, 27.96], [0.84, 7.92, 27.96], [5.67, 5.45, 26.66], [2.83, 4.45, 26.67], [0.97, 3.72, 25.98], [3.82, 6.19, 25.98], [1.97, 6.93, 25.3], [4.81, 7.92, 25.3], [3.94, 5.46, 24.0], [1.1, 4.49, 24.01], [4.98, 3.74, 23.33], [2.1, 6.23, 23.32], [0.26, 6.91, 22.62], [3.11, 7.94, 22.61], [2.25, 5.41, 21.35], [5.12, 4.48, 21.32], [3.29, 3.72, 20.68], [0.46, 6.12, 20.53], [4.23, 6.93, 20.16], [1.38, 7.92, 20.16], [3.38, 0.55, 31.77], [0.53, 9.35, 31.76], [4.34, 8.64, 31.36], [1.49, 1.26, 31.36], [5.4, 2.01, 30.63], [2.55, 2.96, 30.63], [1.69, 0.55, 29.29], [4.54, 9.36, 29.3], [2.68, 8.66, 28.65], [5.52, 1.24, 28.65], [3.69, 1.99, 27.96], [0.84, 2.99, 27.96], [5.67, 0.52, 26.66], [2.83, 9.39, 26.67], [0.97, 8.66, 25.98], [3.82, 1.25, 25.98], [1.97, 1.99, 25.3], [4.81, 2.99, 25.3], [3.95, 0.49, 24.01], [1.1, 9.39, 24.0], [4.95, 8.61, 23.32], [2.13, 1.24, 23.33], [0.28, 1.99, 22.68], [3.13, 2.98, 22.68], [2.27, 0.5, 21.32], [5.1, 9.44, 21.35], [3.31, 8.72, 20.53], [0.44, 1.26, 20.68], [4.3, 2.01, 20.13], [1.45, 2.97, 20.13]], "largest_force_eV_per_A": 0.017}, "run_times": ["structure search with the learned potential PET-MAD and D3 (96 atoms): 169 s on 16 vCPUs (AMD EPYC).", "r²SCAN+rVV10 relaxation of a slab in our DFT code, 5 runs (36 to 96 atoms): 20 to 737 s each on 16 vCPUs (AMD EPYC, Intel Xeon).", "r²SCAN+rVV10 single point of a slab in our DFT code, 5 runs (36 to 96 atoms): 54 to 292 s each on 16 vCPUs (AMD EPYC)."]}